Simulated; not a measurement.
{"formula": "(VO)2(SeO3)3", "space_group": "P2_1/c", "property": "pair of antisites", "of": {"defect": "O and Se on each other's sites", "ends_as": "another defect, in which an exchanged atom lies far from the site that it was given", "charge": 0}, "method": {"name": "r²SCAN supercell, relaxed in a fixed cell", "program": "dft", "known_error": "It wasn't checked against measurement; in our tests larger cells changed it by up to 0.52 eV, and may change it by more where the two atoms aren't neighbours or leave their sites."}, "notes": ["Two nearby atoms of unlike elements, from among O and Se, were exchanged in a supercell of 128 atoms that repeats every 11.2 Å, and all atoms were relaxed in the fixed cell.", "Only the neutral defect was calculated, though in a crystal with a gap a charged one may cost less.", "An element's sites are numbered in the order in which the structure lists them.", "The remaining notes are on the crystal's structure and ground state.", "In our tests on thirteen oxides of pentavalent V, the gap in r²SCAN was from 13% narrower than the measured one to 30% wider, and more often wider."], "caution": "Some of these results are doubtful; see the notes after them.", "structure": {"cell": {"a": 15.101, "b": 6.348, "c": 9.246, "beta": 93.2}, "sites": [["V", "4e", 0.0867, 0.0176, 0.3583], ["V", "4e", 0.3406, 0.5516, 0.6494], ["Se", "4e", 0.1167, 0.5093, 0.2857], ["Se", "4e", 0.2995, 0.1356, 0.4634], ["Se", "4e", 0.447, 0.645, 0.3646], ["O", "4e", 0.0394, 0.5103, 0.1387], ["O", "4e", 0.0755, 0.1841, 0.8905], ["O", "4e", 0.0847, 0.7173, 0.3859], ["O", "4e", 0.109, 0.0274, 0.1962], ["O", "4e", 0.1955, 0.0256, 0.4661], ["O", "4e", 0.2742, 0.1078, 0.0057], ["O", "4e", 0.2739, 0.7224, 0.7031], ["O", "4e", 0.3113, 0.1767, 0.283], ["O", "4e", 0.385, 0.727, 0.5065], ["O", "4e", 0.4387, 0.6121, 0.7766], ["O", "4e", 0.449, 0.1678, 0.0663]], "relaxed_in": "r²SCAN", "starting_structure": "a calculated one from the Materials Project"}, "values": {"energy_to_exchange_two_nearby_atoms_eV": 3.88}, "ground_state": {"method": "r²SCAN", "program": "dft", "energy_above_hull_meV_per_atom": 0, "magnetic_order": "none"}, "notes_on_the_results": {"notes": ["Those differ slightly, which adds to the error of any difference between the runs, and can by itself fail a check.", "The cheapest pair that stays exchanged is O2–Se1 (1.70 Å), whose exchange takes 3.88 eV.", "The exchanged Se ends 0.9 Å from the site that it was given, so the energy is that of what the swap turns into, and not of a plain pair of antisites. The distances that shorten by 0.4 Å or more, to under 3.6 Å, are 1 O–Se from 3.16 to 1.78 Å, 1 O–V from 2.73 to 2.33 Å, 1 O–V from 3.33 to 2.86 Å, 1 O–Se from 3.28 to 2.77 Å, 1 O–Se from 3.91 to 3.08 Å, 1 O–Se from 4.09 to 3.51 Å and 8 more, which may include new bonds. In all, 4 O and 1 Se move by 0.6 to 0.9 Å.", "The crystal's gap in r²SCAN is 2.20 eV, and the swap leaves 2.0 electrons in it, about 0.7 eV above the valence band.", "A learned potential (PET-OMat) finds the crystal itself ready to distort, which may be its own error, so DFT started from the undistorted crystal. Other minima weren't looked for, and one may be lower. Also relaxed: O11–Se3 (1.67 Å), 0.03 eV higher; O3–Se1 (1.70 Å), 0.35 eV higher; O2–Se2 (3.60 Å), 0.68 eV higher; O8–Se2 (1.71 Å), 0.79 eV higher; O1–Se1 (1.74 Å), 0.99 eV higher; O5–Se1 (3.66 Å), 1.99 eV higher; O3–Se2 (4.22 Å), 2.04 eV higher; O4–Se1 (3.42 Å), 2.52 eV higher; O6–Se3 (3.39 Å), 2.63 eV higher; O8–Se3 (4.00 Å), 2.71 eV higher; O5–Se2 (1.72 Å), 2.77 eV higher; O7–Se2 (3.32 Å), 2.88 eV higher; and 34 more. O7–Se3 (3.05 Å) and O11–Se2 (2.71 Å) don't count, since on relaxing one of the two atoms goes back to its own site. The relaxation kept any symmetry that the pair has, which may be all that stops its atoms from going back."]}, "run_times": {"this_property": ["The learned potential PET-OMat, relaxations of a supercell with an antisite pair, 2 runs (128 atoms): 3.3 min (3 defect positions) and 12 min (46 defect positions) on 16 vCPUs (AMD EPYC).", "r²SCAN relaxation in a fixed cell, 70 runs (128 atoms, 4 k-points): from 59 s (7 steps) to 15 min (spin-polarised, 43 steps) on 16 vCPUs (AMD EPYC), summing to 3.9 h.", "r²SCAN single point, 116 runs: from 10 s (64 atoms, 8 k-points) to 2.1 min (128 atoms, 4 k-points, spin-polarised) on 16 vCPUs (AMD EPYC), summing to 2.6 h.", "r²SCAN single point (128 atoms, 4 k-points, spin-polarised): 4.9 min on 16 vCPUs (AMD EPYC).", "Together these used 109 vCPU-hours.", "Its runs, timed or not, include those on the perfect crystal."]}}